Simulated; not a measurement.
{"formula": "Ni9PtGe2", "space_group": "P4/mmm", "property": "magnetic ground state among collinear orders", "method": {"name": "r²SCAN", "program": "dft", "known_error": "On metals of V to Ni other than oxides and halides in our tests, it told rightly whether a magnet has a net moment or is an antiferromagnet in 82 of 96, made strong magnets' net moments 14% too large on average, and gave moments to 13 of 22 that have no magnetic order. Its competing phases and elements may have used any of our builds. Put on one zero, their energies agreed within 0.13 meV per atom in nine of ten, but about one magnetic run in fifty ended in another state."}, "notes": ["The moments are spins alone, and a site's is that within a sphere whose radius is about 0.4 of its atom's shortest bond.", "A label such as Ni1 counts that element's sites, in the structure's order.", "The values with spin–orbit coupling rest on a further run, with no atom moved and the spins started along c. All the others leave it out.", "Moments that are too large can reverse the polarisation's sign, as they do in iron.", "In our tests r²SCAN made most magnetic metals' net moments too large, a few by over half. A weak moment can be several times too large, and even a large one may not be real."], "caution": "Some of these results are doubtful; see the notes after them.", "values": {"magnetic_order": "ferromagnetic", "kind_of_order_is_decided_in_this_method": true, "net_moment_μB_per_formula_unit": 3.76, "magnetisation_T": 0.32, "site_moments_μB": {"Ni1": 0.69, "Ni2": 0.07, "Ni3": 0.35, "Ni4": 0.56, "Pt": 0.34}, "spin_polarisation_at_fermi_level_percent": -72, "with_spin_orbit": {"sizes_of_spin_moments_μB": {"Ni": {"from": 0.08, "to": 0.67}, "Pt": 0.32}, "net_spin_moment_μB_per_formula_unit": 3.71}, "without_it_on_the_same_k_points": {"sizes_of_spin_moments_μB": {"Ni": {"from": 0.07, "to": 0.73}, "Pt": 0.35}, "net_spin_moment_μB_per_formula_unit": 3.89}, "list_of_orders": [{"order": "parallel spins", "energy_meV_per_magnetic_atom": 0}, {"order": "spins opposed in none of the Ni4–Ni4 pairs at 2.53 Å, all of the Ni3–Ni3 pairs at 3.47 Å, none of the Ni1–Ni1 pairs at 3.58 Å and none of the Ni4–Ni4 pairs at 3.66 Å", "energy_meV_per_magnetic_atom": 5.0}, {"order": "spins opposed in none of the Ni3–Ni3 pairs at 3.47 Å, half of the Ni1–Ni1 pairs at 3.58 Å and none of the Ni4–Ni4 pairs at 3.66 Å (0.2 to 0.7 μB on only 2/3 of the Ni and no moment on Pt)", "energy_meV_per_magnetic_atom": 13.7}]}, "structure": {"cell": {"a": 3.578, "c": 10.628}, "sites": [["Ni", "1a", 0, 0, 0], ["Ni", "2e", 0, 0.5, 0.5], ["Ni", "2g", 0, 0, 0.3368], ["Ni", "4i", 0, 0.5, 0.1724], ["Pt", "1c", 0.5, 0.5, 0], ["Ge", "2h", 0.5, 0.5, 0.3355]], "relaxed_in": "r²SCAN", "starting_structure": "a calculated one from the Alexandria database"}, "ground_state": {"method": "r²SCAN", "program": "dft", "energy_above_hull_meV_per_atom": 43}, "notes_on_the_results": {"notes": ["By their coarse meshes of k-points, the list's energies can be several meV off.", "The polarisation is averaged over about 0.1 eV, and is negative since it favours the minority spin.", "This is the lowest state found from 63 collinear starts. The list's distances and energies, per magnetic atom, are from rougher runs with fewer k-points, on the structure relaxed from parallel spins. With the two compared states relaxed and with the full k-points, the best other state lies 5.2 meV per magnetic atom higher. The list leaves out further states, from +18.2 up. The atoms that count as magnetic here are 7/9 of the Ni."]}}